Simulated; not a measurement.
{"formula": "NbCoIrZn", "space_group": "F-43m", "property": "surface energy and work function", "of": {"face": "(1 0 0)", "termination": "half a plane of CoIr, with NbZn at 1.53 Å beneath it as cut"}, "method": {"name": "r²SCAN on a slab", "program": "dft", "known_error": "In our r²SCAN tests on four faces of Fe and Ni, work functions were 0.25 to 1.0 eV too low, and Fe's mean surface energy matched measurement; other magnets' are untested."}, "notes": ["The slab was started in the crystal's magnetic order, and no other was tried at the face.", "The surface stress is rough: in our test on one face of a metal, it went from 0.8 to 1.9 N/m with the mesh and the thickness.", "The moments are sizes, for each element's outermost atoms, however deep those lie. Each is within a sphere whose radius is about 0.4 of its atom's shortest bond, so a change in that bond at the face changes the value by that alone.", "The cut leaves half of one plane on each side, and a face that ends in a whole plane can have very different values.", "The cut breaks 21.6 Co–Ir (3.05 to 3.06 Å), 10.8 Co–Zn (2.64 Å), 10.8 Ir–Zn (2.64 Å), 10.8 Nb–Co (2.64 Å), 10.8 Nb–Ir (2.64 Å) and 10.8 Nb–Zn (3.06 Å) bonds per nm², for the two new faces together.", "The slab is bare and stoichiometric. A learned potential (PET-OMat) chose its cut and starting positions, from which r²SCAN relaxed it. A reconstruction may have been missed, and no other thickness was tried.", "The values leave out spin–orbit coupling.", "The remaining notes are on the crystal's structure and ground state.", "r²SCAN can give a metal moments that are too large, or that the real one lacks, and can choose the wrong order."], "caution": "The crystal's structure or ground state is in some doubt; see the notes after the results.", "values": {"surface_energy_J_per_m2": 2.82, "work_function_eV": 4.27, "tensile_surface_stress_averaged_over_directions_N_per_m": 2.8, "outer_atoms_move_out_from_slab_middle_A": {"Co": -0.27, "Ir": -0.23}, "moment_within_spheres_of_topmost_atoms_μB": {"Co": 1.66}, "their_moment_within_spheres_in_the_crystal_μB": {"Co": 1.59}}, "structure": {"cell": {"a": 6.098}, "sites": [["Nb", "4a", 0, 0, 0], ["Co", "4c", 0.25, 0.25, 0.25], ["Ir", "4d", 0.75, 0.75, 0.75], ["Zn", "4b", 0.5, 0.5, 0.5]], "relaxed_in": "r²SCAN", "starting_structure": "a calculated one from the Alexandria database", "slab": {"atoms": 32, "thickness_A": 12.2, "surface_cell": {"a": 6.09, "b": 6.09, "gamma": 90.0}}}, "ground_state": {"method": "r²SCAN", "program": "dft", "energy_above_hull_meV_per_atom": 0, "magnetic_order": "antiferromagnetic"}, "notes_on_the_results": {"notes": ["Another cut of this face gives 2.81 J/m², as the mean of its two sides.", "The remaining notes are on the crystal's structure and ground state.", "The crystal's relaxation moved far from the starting structure.", "The crystal's relaxation began in space group I-4m2 with 4 atoms in the primitive cell, and ended within 0.03 Å of the higher symmetry of space group F-43m."]}, "run_times": {"this_property": ["The learned potential PET-OMat, first guess at the structure, which DFT may not use (8 atoms): 9 s on 4 vCPUs (Intel Xeon).", "The learned potential PET-OMat, screening and relaxations of candidate slabs, 3 runs (at most 96 atoms): from 25 s (1 face) to 81 s (8 faces) on 16 vCPUs (Intel Xeon), summing to 2.4 min.", "r²SCAN relaxation in a fixed cell, 5 runs (spin-polarised, cell with vacuum): from 68 s (16 atoms, 81 k-points, 5 steps) to 2.3 min (24 atoms, 45 k-points, 7 steps) on 16 vCPUs, summing to 8.0 min.", "r²SCAN single point, 9 runs (spin-polarised): from 17 s (8 atoms, 1,859 k-points) to 2.5 min (24 atoms, 104 k-points, cell with vacuum) on 16 vCPUs, summing to 10 min.", "Together these used 5.5 vCPU-hours.", "These runs were for 5 cuts of its faces together."]}}